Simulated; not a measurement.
{"material": "amorphous Sc₀.₆Ta₀.₄O₁.₉ on GaN", "family": "amorphous insulators on GaN and silicon carbide", "design": {"channel": "GaN", "host": "Sc", "guest": "Ta", "share": 0.4, "nitrogen": 0}, "what": "one periodic stack of amorphous Sc₀.₆Ta₀.₄O₁.₉ and GaN(0001), with two interfaces", "formula": "Ga120Sc23Ta15H18N120O81", "method": "Quenched from the melt with the learned potential PET-MAD, and partly relaxed in r²SCAN with the channel's inner planes held. The barriers use this stack's line-up, HSE06 edges for the channel, and dielectric-dependent PBE0 edges for the vibrating glass. The channel is two mirrored halves, whose backs are capped with hydrogen and face each other across a gap.", "check_against_measurements": {"summary": "Barriers for holes were compared with 18 photoemission values from three groups, mostly of simple oxides on GaN. A change of insulator within one group's values was 0.63 eV off, against 1.03 eV for predicting no change, but among the metal oxides alone it was hardly better than predicting no change. Barriers for electrons failed the same check (1.6 eV off, no better than no change), and oxynitrides, the interface's own dipole and the other properties are unchecked.", "properties": {"barrier for holes": {"bar": "missed, with an error in a change of 0.63 eV, where 0.5 was allowed and predicting no change gives 1.03", "least_change_taken_as_resolved": "0.65 eV"}}, "failed": {"barrier for electrons": "an error in a change of 1.63 eV, against a bar of 0.50 and 1.60 for predicting no change"}}, "known_limit": "Against 12 measured cases on GaN and SiC, ten of this method's conduction edges were within about 0.8 eV, as often high as low. MgO's was about 3 eV too low, and that of an oxide of Al and Ti 1.5 eV too high. So a change in the barrier for electrons between insulators was no better than predicting none.", "caveats": ["By our own rule, a cell is partly crystallised if its cations' strongest Bragg peak is over half a perfect crystal's. Glassy ones have 0.15 to 0.4 of it, and some lie between.", "The hybrid's gaps of these glasses can miss those of real films by about 2 eV either way. Silica's is 9.9 eV against a measured 8.9 (Afanas'ev and Stesmans, 2000), and MgO's barriers on GaN are 2.3 eV for holes and 0.1 for electrons, against a measured 1.2 and 2.8 (Supardan and colleagues, 2019)."], "quench_ps": 13.8, "partly_crystallised": false, "strongest_bragg_peak_of_the_cations": 0.36, "barriers_ev": {"electrons": 1.32, "holes": 1.297}, "r2scan_gap_at_one_k_point_ev": 2.297, "largest_force_left_ev_angstrom": 0.116, "structure_from_learned_potential": {"lattice_angstrom": [[9.567, 5.524, 0.0], [-9.567, 5.524, 0.0], [0.0, 0.0, 46.59]], "sites_fractional": [["Ga", 0.0001, 0.4979, 0.5993], ["Ga", 0.167, 0.825, 0.6022], ["Ga", 0.0015, 0.9957, 0.6013], ["Ga", 0.1664, 0.3271, 0.6007], ["Ga", 0.3298, 0.6573, 0.6042], ["Ga", 0.3282, 0.1565, 0.6037], ["Ga", 0.4986, 0.4996, 0.6019], ["Ga", 0.6692, 0.834, 0.6021], ["Ga", 0.5023, 0.9969, 0.6045], ["Ga", 0.6608, 0.3296, 0.6006], ["Ga", 0.8303, 0.6621, 0.6011], ["Ga", 0.8316, 0.1639, 0.601], ["N", 0.1692, 0.6624, 0.5876], ["N", 0.3346, 0.9935, 0.5891], ["N", 0.1661, 0.16, 0.5883], ["N", 0.331, 0.496, 0.5878], ["N", 0.4978, 0.8277, 0.5907], ["N", 0.4924, 0.3286, 0.5891], ["N", 0.6654, 0.666, 0.5882], ["N", 0.8364, 0.9993, 0.588], ["N", 0.6637, 0.1629, 0.5878], ["N", 0.8296, 0.4967, 0.5878], ["N", 0.0003, 0.8278, 0.5885], ["N", 0.0003, 0.3289, 0.588], ["Ga", 0.1681, 0.6668, 0.5462], ["Ga", 0.3341, 0.9993, 0.5471], ["Ga", 0.1671, 0.1656, 0.5464], ["Ga", 0.3332, 0.5003, 0.5464], ["Ga", 0.4991, 0.8326, 0.5475], ["Ga", 0.4982, 0.3325, 0.5468], ["Ga", 0.6662, 0.6667, 0.5464], ["Ga", 0.8339, 1.0, 0.5463], ["Ga", 0.6657, 0.1656, 0.5463], ["Ga", 0.8326, 0.4997, 0.5459], ["Ga", 0.0005, 0.8326, 0.5465], ["Ga", 0.0002, 0.3324, 0.5461], ["N", 0.0, 0.5, 0.5327], ["N", 0.1667, 0.8333, 0.5327], ["N", 0.0, 0.0, 0.5327], ["N", 0.1667, 0.3333, 0.5327], ["N", 0.3333, 0.6667, 0.5327], ["N", 0.3333, 0.1667, 0.5327], ["N", 0.5, 0.5, 0.5327], ["N", 0.6667, 0.8333, 0.5327], ["N", 0.5, 0.0, 0.5327], ["N", 0.6667, 0.3333, 0.5327], ["N", 0.8333, 0.6667, 0.5327], ["N", 0.8333, 0.1667, 0.5327], ["Ga", 0.0, 0.5, 0.4907], ["Ga", 0.1667, 0.8333, 0.4907], ["Ga", 0.0, 0.0, 0.4907], ["Ga", 0.1667, 0.3333, 0.4907], ["Ga", 0.3333, 0.6667, 0.4907], ["Ga", 0.3333, 0.1667, 0.4907], ["Ga", 0.5, 0.5, 0.4907], ["Ga", 0.6667, 0.8333, 0.4907], ["Ga", 0.5, 0.0, 0.4907], ["Ga", 0.6667, 0.3333, 0.4907], ["Ga", 0.8333, 0.6667, 0.4907], ["Ga", 0.8333, 0.1667, 0.4907], ["N", 0.1667, 0.6667, 0.477], ["N", 0.3333, 1.0, 0.477], ["N", 0.1667, 0.1667, 0.477], ["N", 0.3333, 0.5, 0.477], ["N", 0.5, 0.8333, 0.477], ["N", 0.5, 0.3333, 0.477], ["N", 0.6667, 0.6667, 0.477], ["N", 0.8333, 1.0, 0.477], ["N", 0.6667, 0.1667, 0.477], ["N", 0.8333, 0.5, 0.477], ["N", 0.0, 0.8333, 0.477], ["N", 1.0, 0.3333, 0.477], ["Ga", 0.1667, 0.6667, 0.435], ["Ga", 0.3333, 1.0, 0.435], ["Ga", 0.1667, 0.1667, 0.435], ["Ga", 0.3333, 0.5, 0.435], ["Ga", 0.5, 0.8333, 0.435], ["Ga", 0.5, 0.3333, 0.435], ["Ga", 0.6667, 0.6667, 0.435], ["Ga", 0.8333, 1.0, 0.435], ["Ga", 0.6667, 0.1667, 0.435], ["Ga", 0.8333, 0.5, 0.435], ["Ga", 0.0, 0.8333, 0.435], ["Ga", 1.0, 0.3333, 0.435], ["N", 0.0, 0.5, 0.4212], ["N", 0.1667, 0.8333, 0.4212], ["N", 0.0, 0.0, 0.4212], ["N", 0.1667, 0.3333, 0.4212], ["N", 0.3333, 0.6667, 0.4212], ["N", 0.3333, 0.1667, 0.4212], ["N", 0.5, 0.5, 0.4212], ["N", 0.6667, 0.8333, 0.4212], ["N", 0.5, 0.0, 0.4212], ["N", 0.6667, 0.3333, 0.4212], ["N", 0.8333, 0.6667, 0.4212], ["N", 0.8333, 0.1667, 0.4212], ["Ga", 0.0, 0.5, 0.3792], ["Ga", 0.1667, 0.8333, 0.3792], ["Ga", 0.0, 0.0, 0.3792], ["Ga", 0.1667, 0.3333, 0.3792], ["Ga", 0.3333, 0.6667, 0.3792], ["Ga", 0.3333, 0.1667, 0.3792], ["Ga", 0.5, 0.5, 0.3792], ["Ga", 0.6667, 0.8333, 0.3792], ["Ga", 0.5, 0.0, 0.3792], ["Ga", 0.6667, 0.3333, 0.3792], ["Ga", 0.8333, 0.6667, 0.3792], ["Ga", 0.8333, 0.1667, 0.3792], ["N", 0.1667, 0.6667, 0.3655], ["N", 0.3333, 1.0, 0.3655], ["N", 0.1667, 0.1667, 0.3655], ["N", 0.3333, 0.5, 0.3655], ["N", 0.5, 0.8333, 0.3655], ["N", 0.5, 0.3333, 0.3655], ["N", 0.6667, 0.6667, 0.3655], ["N", 0.8333, 1.0, 0.3655], ["N", 0.6667, 0.1667, 0.3655], ["N", 0.8333, 0.5, 0.3655], ["N", 0.0, 0.8333, 0.3655], ["N", 1.0, 0.3333, 0.3655], ["H", 0.3333, 1.0, 0.3436], ["H", 0.1667, 0.1667, 0.3436], ["H", 0.3333, 0.5, 0.3436], ["H", 0.5, 0.8333, 0.3436], ["H", 0.6667, 0.6667, 0.3436], ["H", 0.6667, 0.1667, 0.3436], ["H", 0.8333, 0.5, 0.3436], ["H", 0.0, 0.8333, 0.3436], ["H", 1.0, 0.3333, 0.3436], ["Ga", 0.0015, 0.5003, 0.9989], ["Ga", 0.1699, 0.837, 0.0006], ["Ga", 0.0024, 0.0009, 0.0026], ["Ga", 0.1713, 0.3368, 0.0011], ["Ga", 0.3377, 0.6699, 0.9998], ["Ga", 0.3367, 0.1703, 0.0025], ["Ga", 0.5019, 0.5007, 0.0004], ["Ga", 0.6697, 0.8362, 0.0005], ["Ga", 0.5015, 0.9989, 0.9992], ["Ga", 0.6675, 0.3324, 0.9969], ["Ga", 0.8377, 0.668, 0.9995], ["Ga", 0.8373, 0.1685, 0.0004], ["N", 0.1687, 0.6674, 0.0129], ["N", 0.3372, 0.0017, 0.0141], ["N", 0.169, 0.17, 0.015], ["N", 0.3386, 0.5045, 0.0145], ["N", 0.5029, 0.8345, 0.0142], ["N", 0.5065, 0.3368, 0.0139], ["N", 0.6703, 0.6683, 0.0132], ["N", 0.8347, 0.0019, 0.0146], ["N", 0.6679, 0.1674, 0.0126], ["N", 0.8329, 0.4982, 0.0128], ["N", 0.0014, 0.8329, 0.0148], ["N", 0.0031, 0.3362, 0.0137], ["Ga", 0.1669, 0.6663, 0.0552], ["Ga", 0.3341, 0.9998, 0.0558], ["Ga", 0.167, 0.1675, 0.0564], ["Ga", 0.3344, 0.501, 0.0559], ["Ga", 0.5003, 0.8335, 0.0557], ["Ga", 0.5021, 0.3345, 0.0557], ["Ga", 0.6674, 0.6669, 0.0554], ["Ga", 0.8331, 0.0003, 0.0561], ["Ga", 0.6665, 0.1671, 0.0549], ["Ga", 0.8328, 0.4992, 0.0549], ["Ga", 0.9999, 0.8326, 0.0561], ["Ga", 0.0005, 0.334, 0.0556], ["N", 0.0, 0.5, 0.0695], ["N", 0.1667, 0.8333, 0.0695], ["N", 0.0, 0.0, 0.0695], ["N", 0.1667, 0.3333, 0.0695], ["N", 0.3333, 0.6667, 0.0695], ["N", 0.3333, 0.1667, 0.0695], ["N", 0.5, 0.5, 0.0695], ["N", 0.6667, 0.8333, 0.0695], ["N", 0.5, 0.0, 0.0695], ["N", 0.6667, 0.3333, 0.0695], ["N", 0.8333, 0.6667, 0.0695], ["N", 0.8333, 0.1667, 0.0695], ["Ga", 0.0, 0.5, 0.1115], ["Ga", 0.1667, 0.8333, 0.1115], ["Ga", 0.0, 0.0, 0.1115], ["Ga", 0.1667, 0.3333, 0.1115], ["Ga", 0.3333, 0.6667, 0.1115], ["Ga", 0.3333, 0.1667, 0.1115], ["Ga", 0.5, 0.5, 0.1115], ["Ga", 0.6667, 0.8333, 0.1115], ["Ga", 0.5, 0.0, 0.1115], ["Ga", 0.6667, 0.3333, 0.1115], ["Ga", 0.8333, 0.6667, 0.1115], ["Ga", 0.8333, 0.1667, 0.1115], ["N", 0.1667, 0.6667, 0.1252], ["N", 0.3333, 1.0, 0.1252], ["N", 0.1667, 0.1667, 0.1252], ["N", 0.3333, 0.5, 0.1252], ["N", 0.5, 0.8333, 0.1252], ["N", 0.5, 0.3333, 0.1252], ["N", 0.6667, 0.6667, 0.1252], ["N", 0.8333, 1.0, 0.1252], ["N", 0.6667, 0.1667, 0.1252], ["N", 0.8333, 0.5, 0.1252], ["N", 0.0, 0.8333, 0.1252], ["N", 1.0, 0.3333, 0.1252], ["Ga", 0.1667, 0.6667, 0.1672], ["Ga", 0.3333, 1.0, 0.1672], ["Ga", 0.1667, 0.1667, 0.1672], ["Ga", 0.3333, 0.5, 0.1672], ["Ga", 0.5, 0.8333, 0.1672], ["Ga", 0.5, 0.3333, 0.1672], ["Ga", 0.6667, 0.6667, 0.1672], ["Ga", 0.8333, 1.0, 0.1672], ["Ga", 0.6667, 0.1667, 0.1672], ["Ga", 0.8333, 0.5, 0.1672], ["Ga", 0.0, 0.8333, 0.1672], ["Ga", 1.0, 0.3333, 0.1672], ["N", 0.0, 0.5, 0.181], ["N", 0.1667, 0.8333, 0.181], ["N", 0.0, 0.0, 0.181], ["N", 0.1667, 0.3333, 0.181], ["N", 0.3333, 0.6667, 0.181], ["N", 0.3333, 0.1667, 0.181], ["N", 0.5, 0.5, 0.181], ["N", 0.6667, 0.8333, 0.181], ["N", 0.5, 0.0, 0.181], ["N", 0.6667, 0.3333, 0.181], ["N", 0.8333, 0.6667, 0.181], ["N", 0.8333, 0.1667, 0.181], ["Ga", 0.0, 0.5, 0.223], ["Ga", 0.1667, 0.8333, 0.223], ["Ga", 0.0, 0.0, 0.223], ["Ga", 0.1667, 0.3333, 0.223], ["Ga", 0.3333, 0.6667, 0.223], ["Ga", 0.3333, 0.1667, 0.223], ["Ga", 0.5, 0.5, 0.223], ["Ga", 0.6667, 0.8333, 0.223], ["Ga", 0.5, 0.0, 0.223], ["Ga", 0.6667, 0.3333, 0.223], ["Ga", 0.8333, 0.6667, 0.223], ["Ga", 0.8333, 0.1667, 0.223], ["N", 0.1667, 0.6667, 0.2367], ["N", 0.3333, 1.0, 0.2367], ["N", 0.1667, 0.1667, 0.2367], ["N", 0.3333, 0.5, 0.2367], ["N", 0.5, 0.8333, 0.2367], ["N", 0.5, 0.3333, 0.2367], ["N", 0.6667, 0.6667, 0.2367], ["N", 0.8333, 1.0, 0.2367], ["N", 0.6667, 0.1667, 0.2367], ["N", 0.8333, 0.5, 0.2367], ["N", 0.0, 0.8333, 0.2367], ["N", 1.0, 0.3333, 0.2367], ["H", 0.3333, 1.0, 0.2586], ["H", 0.1667, 0.1667, 0.2586], ["H", 0.3333, 0.5, 0.2586], ["H", 0.5, 0.8333, 0.2586], ["H", 0.6667, 0.6667, 0.2586], ["H", 0.6667, 0.1667, 0.2586], ["H", 0.8333, 0.5, 0.2586], ["H", 0.0, 0.8333, 0.2586], ["H", 1.0, 0.3333, 0.2586], ["O", 0.9709, 0.827, 0.69], ["O", 0.1141, 0.7796, 0.7987], ["O", 0.1584, 0.8463, 0.9614], ["O", 0.5865, 0.2963, 0.7439], ["O", 0.3578, 0.0295, 0.6936], ["O", 0.7136, 0.8782, 0.6412], ["O", 0.0121, 0.953, 0.8165], ["O", 0.6803, 0.9824, 0.9164], ["O", 0.7077, 0.8229, 0.8079], ["Ta", 0.7874, 0.547, 0.8803], ["Sc", 0.3255, 0.9897, 0.8849], ["O", 0.0068, 0.9707, 0.6422], ["O", 0.5862, 0.8356, 0.8647], ["O", 0.1656, 0.0281, 0.8617], ["O", 0.3939, 0.8591, 0.9015], ["Sc", 0.4827, 0.3174, 0.9362], ["O", 0.9906, 0.4969, 0.6383], ["Sc", 0.867, 0.0223, 0.9387], ["Ta", 0.0134, 0.3235, 0.7114], ["O", 0.1866, 0.4702, 0.6897], ["O", 0.8954, 0.3124, 0.7407], ["O", 0.6139, 0.1153, 0.7833], ["Sc", 0.3757, 0.7572, 0.8525], ["Ta", 0.1196, 0.652, 0.7729], ["Sc", 0.7639, 0.3582, 0.7216], ["O", 0.2024, 0.3781, 0.9628], ["O", 0.3885, 0.3741, 0.6915], ["O", 0.6399, 0.532, 0.8519], ["O", 0.4849, 0.8757, 0.8162], ["Sc", 0.6754, 0.6708, 0.9385], ["O", 0.7684, 0.1002, 0.8325], ["Sc", 0.9733, 0.1229, 0.8282], ["O", 0.7168, 0.5191, 0.7125], ["O", 0.0756, 0.0132, 0.7589], ["Ta", 0.1788, 0.9424, 0.8238], ["O", 0.5152, 0.8773, 0.7074], ["O", 0.1314, 0.5148, 0.792], ["O", 0.0633, 0.0873, 0.9108], ["Sc", 0.8836, 0.6915, 0.7232], ["O", 0.5581, 0.3091, 0.8055], ["O", 0.9021, 0.7352, 0.8655], ["O", 0.2727, 0.736, 0.7485], ["Sc", 0.6992, 0.0279, 0.6699], ["O", 0.1613, 0.7955, 0.6415], ["O", 0.5017, 0.6745, 0.9193], ["Ta", 0.5459, 0.3146, 0.8451], ["O", 0.1066, 0.8665, 0.9084], ["O", 0.2637, 0.8664, 0.8483], ["O", 0.6334, 0.8993, 0.7601], ["Sc", 0.7328, 0.0396, 0.8745], ["O", 0.4946, 0.9657, 0.9602], ["Sc", 0.8367, 0.322, 0.9376], ["O", 0.984, 0.5019, 0.959], ["O", 0.3606, 0.679, 0.9598], ["Ta", 0.8454, 0.8339, 0.661], ["O", 0.6588, 0.315, 0.956], ["Ta", 0.1738, 0.2016, 0.7659], ["Ta", 0.3214, 0.4509, 0.663], ["Sc", 0.8843, 0.9027, 0.7813], ["O", 0.8199, 0.1736, 0.6403], ["O", 0.3421, 0.1442, 0.9098], ["O", 0.4928, 0.1389, 0.8613], ["O", 0.4107, 0.6035, 0.8331], ["Ta", 0.3557, 0.8883, 0.7186], ["O", 0.1853, 0.4996, 0.9114], ["Sc", 0.2158, 0.4553, 0.8267], ["O", 0.51, 0.6099, 0.731], ["O", 0.665, 0.5095, 0.9111], ["O", 0.1008, 0.2957, 0.8576], ["O", 0.3791, 0.0091, 0.7497], ["Sc", 0.6104, 0.6979, 0.8413], ["O", 0.339, 0.1807, 0.9635], ["Sc", 0.2348, 0.2347, 0.8836], ["O", 0.1928, 0.3122, 0.6401], ["Ta", 0.5038, 0.8498, 0.932], ["O", 0.9057, 0.1639, 0.6917], ["O", 0.1725, 0.5712, 0.853], ["O", 0.7397, 0.8654, 0.6934], ["O", 0.1915, 0.7702, 0.697], ["O", 0.6832, 0.8433, 0.9604], ["Sc", 0.8244, 0.3408, 0.6576], ["O", 0.3169, 0.1119, 0.6427], ["Sc", 0.1381, 0.6129, 0.6668], ["O", 0.3563, 0.3822, 0.9128], ["Sc", 0.0124, 0.6813, 0.9391], ["O", 0.3137, 0.0787, 0.8014], ["O", 0.8306, 0.8329, 0.9137], ["Sc", 0.5053, 0.424, 0.7259], ["O", 0.6518, 0.3268, 0.6402], ["Ta", 0.3199, 0.506, 0.9354], ["O", 0.807, 0.6765, 0.641], ["O", 0.3787, 0.3091, 0.8527], ["Sc", 0.1762, 0.9363, 0.668], ["Sc", 0.177, 0.0269, 0.9409], ["O", 0.9359, 0.5423, 0.9023], ["O", 0.1324, 0.2896, 0.7368], ["Sc", 0.0399, 0.4274, 0.8816], ["Ta", 0.9769, 0.9107, 0.8867], ["O", 0.5305, 0.0138, 0.6447], ["O", 0.9433, 0.4483, 0.6932], ["O", 0.8438, 0.6705, 0.9593], ["O", 0.9615, 0.6026, 0.75], ["O", 0.868, 0.2521, 0.8997], ["O", 0.1544, 0.2618, 0.8025], ["O", 0.009, 0.0102, 0.9635], ["O", 0.8922, 0.0016, 0.8653], ["O", 0.7417, 0.38, 0.8617], ["O", 0.8538, 0.1767, 0.9606], ["Ta", 0.6589, 0.9789, 0.8007], ["Ta", 0.6329, 0.798, 0.7288], ["O", 0.5062, 0.4987, 0.9599], ["O", 0.6767, 0.2086, 0.6891], ["O", 0.2988, 0.6139, 0.644], ["O", 0.882, 0.0724, 0.7877], ["Ta", 0.4859, 0.1705, 0.774], ["Sc", 0.4991, 0.1602, 0.663], ["O", 0.3643, 0.275, 0.7583], ["O", 0.4844, 0.523, 0.6407], ["O", 0.7909, 0.7816, 0.7444]]}, "structure_after_r2scan": {"lattice_angstrom": [[9.567, 5.524, 0.0], [-9.567, 5.524, 0.0], [0.0, 0.0, 46.59]], "sites_fractional": [["Ga", 0.0005, 0.4995, 0.5996], ["Ga", 0.167, 0.8275, 0.6023], ["Ga", 0.0014, 0.9979, 0.6011], ["Ga", 0.1665, 0.3293, 0.601], ["Ga", 0.3302, 0.6601, 0.6042], ["Ga", 0.3289, 0.1588, 0.6038], ["Ga", 0.4985, 0.5018, 0.602], ["Ga", 0.6686, 0.8354, 0.6021], ["Ga", 0.5025, 0.9997, 0.6046], ["Ga", 0.6621, 0.3318, 0.6007], ["Ga", 0.8307, 0.6646, 0.6014], ["Ga", 0.831, 0.1652, 0.601], ["N", 0.1692, 0.6645, 0.5878], ["N", 0.3347, 0.9955, 0.5891], ["N", 0.1666, 0.1624, 0.5884], ["N", 0.3307, 0.498, 0.5878], ["N", 0.4981, 0.8302, 0.5905], ["N", 0.4934, 0.3308, 0.5892], ["N", 0.6656, 0.6676, 0.5882], ["N", 0.8361, 0.0007, 0.5879], ["N", 0.6637, 0.1647, 0.5877], ["N", 0.8307, 0.4993, 0.5879], ["N", 0.0004, 0.83, 0.5885], ["N", 0.0003, 0.3304, 0.588], ["Ga", 0.1681, 0.6671, 0.5463], ["Ga", 0.3342, 0.9995, 0.5472], ["Ga", 0.1673, 0.1662, 0.5464], ["Ga", 0.3331, 0.5004, 0.5464], ["Ga", 0.4991, 0.833, 0.5475], ["Ga", 0.4983, 0.3328, 0.5469], ["Ga", 0.6663, 0.6669, 0.5464], ["Ga", 0.8339, 0.0002, 0.5462], ["Ga", 0.6656, 0.1658, 0.5464], ["Ga", 0.8327, 0.5001, 0.5461], ["Ga", 0.0004, 0.8327, 0.5465], ["Ga", 0.0002, 0.3326, 0.5462], ["N", 0.0, 0.5, 0.5327], ["N", 0.1667, 0.8333, 0.5327], ["N", 0.0, 0.0, 0.5327], ["N", 0.1667, 0.3333, 0.5327], ["N", 0.3333, 0.6667, 0.5327], ["N", 0.3333, 0.1667, 0.5327], ["N", 0.5, 0.5, 0.5327], ["N", 0.6667, 0.8333, 0.5327], ["N", 0.5, 0.0, 0.5327], ["N", 0.6667, 0.3333, 0.5327], ["N", 0.8333, 0.6667, 0.5327], ["N", 0.8333, 0.1667, 0.5327], ["Ga", 0.0, 0.5, 0.4907], ["Ga", 0.1667, 0.8333, 0.4907], ["Ga", 0.0, 0.0, 0.4907], ["Ga", 0.1667, 0.3333, 0.4907], ["Ga", 0.3333, 0.6667, 0.4907], ["Ga", 0.3333, 0.1667, 0.4907], ["Ga", 0.5, 0.5, 0.4907], ["Ga", 0.6667, 0.8333, 0.4907], ["Ga", 0.5, 0.0, 0.4907], ["Ga", 0.6667, 0.3333, 0.4907], ["Ga", 0.8333, 0.6667, 0.4907], ["Ga", 0.8333, 0.1667, 0.4907], ["N", 0.1667, 0.6667, 0.477], ["N", 0.3333, 1.0, 0.477], ["N", 0.1667, 0.1667, 0.477], ["N", 0.3333, 0.5, 0.477], ["N", 0.5, 0.8333, 0.477], ["N", 0.5, 0.3333, 0.477], ["N", 0.6667, 0.6667, 0.477], ["N", 0.8333, 1.0, 0.477], ["N", 0.6667, 0.1667, 0.477], ["N", 0.8333, 0.5, 0.477], ["N", 0.0, 0.8333, 0.477], ["N", 1.0, 0.3333, 0.477], ["Ga", 0.1667, 0.6667, 0.435], ["Ga", 0.3333, 1.0, 0.435], ["Ga", 0.1667, 0.1667, 0.435], ["Ga", 0.3333, 0.5, 0.435], ["Ga", 0.5, 0.8333, 0.435], ["Ga", 0.5, 0.3333, 0.435], ["Ga", 0.6667, 0.6667, 0.435], ["Ga", 0.8333, 1.0, 0.435], ["Ga", 0.6667, 0.1667, 0.435], ["Ga", 0.8333, 0.5, 0.435], ["Ga", 0.0, 0.8333, 0.435], ["Ga", 1.0, 0.3333, 0.435], ["N", 0.0, 0.5, 0.4212], ["N", 0.1667, 0.8333, 0.4212], ["N", 0.0, 0.0, 0.4212], ["N", 0.1667, 0.3333, 0.4212], ["N", 0.3333, 0.6667, 0.4212], ["N", 0.3333, 0.1667, 0.4212], ["N", 0.5, 0.5, 0.4212], ["N", 0.6667, 0.8333, 0.4212], ["N", 0.5, 0.0, 0.4212], ["N", 0.6667, 0.3333, 0.4212], ["N", 0.8333, 0.6667, 0.4212], ["N", 0.8333, 0.1667, 0.4212], ["Ga", 0.0, 0.5, 0.3792], ["Ga", 0.1667, 0.8333, 0.3792], ["Ga", 0.0, 0.0, 0.3792], ["Ga", 0.1667, 0.3333, 0.3792], ["Ga", 0.3333, 0.6667, 0.3792], ["Ga", 0.3333, 0.1667, 0.3792], ["Ga", 0.5, 0.5, 0.3792], ["Ga", 0.6667, 0.8333, 0.3792], ["Ga", 0.5, 0.0, 0.3792], ["Ga", 0.6667, 0.3333, 0.3792], ["Ga", 0.8333, 0.6667, 0.3792], ["Ga", 0.8333, 0.1667, 0.3792], ["N", 0.1667, 0.6667, 0.3655], ["N", 0.3333, 1.0, 0.3655], ["N", 0.1667, 0.1667, 0.3655], ["N", 0.3333, 0.5, 0.3655], ["N", 0.5, 0.8333, 0.3655], ["N", 0.5, 0.3333, 0.3655], ["N", 0.6667, 0.6667, 0.3655], ["N", 0.8333, 1.0, 0.3655], ["N", 0.6667, 0.1667, 0.3655], ["N", 0.8333, 0.5, 0.3655], ["N", 0.0, 0.8333, 0.3655], ["N", 1.0, 0.3333, 0.3655], ["H", 0.3333, 1.0, 0.3436], ["H", 0.1667, 0.1667, 0.3436], ["H", 0.3333, 0.5, 0.3436], ["H", 0.5, 0.8333, 0.3436], ["H", 0.6667, 0.6667, 0.3436], ["H", 0.6667, 0.1667, 0.3436], ["H", 0.8333, 0.5, 0.3436], ["H", 0.0, 0.8333, 0.3436], ["H", 1.0, 0.3333, 0.3436], ["Ga", 0.9994, 0.5012, 0.9988], ["Ga", 0.1677, 0.8373, 0.0004], ["Ga", 0.0007, 0.0016, 0.0026], ["Ga", 0.17, 0.3378, 0.0012], ["Ga", 0.3363, 0.6708, 1.0], ["Ga", 0.3348, 0.1705, 0.0025], ["Ga", 0.4999, 0.5013, 0.0004], ["Ga", 0.6681, 0.8369, 0.0006], ["Ga", 0.5002, 0.9995, 0.9996], ["Ga", 0.6654, 0.333, 0.997], ["Ga", 0.8356, 0.6686, 0.9995], ["Ga", 0.8358, 0.17, 0.0002], ["N", 0.1671, 0.6681, 0.0127], ["N", 0.3355, 0.0019, 0.014], ["N", 0.1677, 0.1708, 0.015], ["N", 0.3372, 0.5054, 0.0145], ["N", 0.5017, 0.8351, 0.0143], ["N", 0.5046, 0.3372, 0.0137], ["N", 0.6685, 0.6688, 0.0132], ["N", 0.8334, 0.0033, 0.0144], ["N", 0.6667, 0.1684, 0.0126], ["N", 0.8313, 0.4989, 0.0128], ["N", 0.9997, 0.8335, 0.0147], ["N", 0.0018, 0.3373, 0.0136], ["Ga", 0.1665, 0.6664, 0.0551], ["Ga", 0.3338, 0.9998, 0.0558], ["Ga", 0.1668, 0.1676, 0.0564], ["Ga", 0.3343, 0.5011, 0.0559], ["Ga", 0.5002, 0.8335, 0.0558], ["Ga", 0.5019, 0.3345, 0.0556], ["Ga", 0.6672, 0.667, 0.0553], ["Ga", 0.8329, 0.0005, 0.056], ["Ga", 0.6664, 0.1673, 0.0549], ["Ga", 0.8326, 0.4994, 0.0549], ["Ga", 0.9996, 0.8326, 0.0561], ["Ga", 0.0002, 0.3342, 0.0555], ["N", 0.0, 0.5, 0.0695], ["N", 0.1667, 0.8333, 0.0695], ["N", 0.0, 0.0, 0.0695], ["N", 0.1667, 0.3333, 0.0695], ["N", 0.3333, 0.6667, 0.0695], ["N", 0.3333, 0.1667, 0.0695], ["N", 0.5, 0.5, 0.0695], ["N", 0.6667, 0.8333, 0.0695], ["N", 0.5, 0.0, 0.0695], ["N", 0.6667, 0.3333, 0.0695], ["N", 0.8333, 0.6667, 0.0695], ["N", 0.8333, 0.1667, 0.0695], ["Ga", 0.0, 0.5, 0.1115], ["Ga", 0.1667, 0.8333, 0.1115], ["Ga", 0.0, 0.0, 0.1115], ["Ga", 0.1667, 0.3333, 0.1115], ["Ga", 0.3333, 0.6667, 0.1115], ["Ga", 0.3333, 0.1667, 0.1115], ["Ga", 0.5, 0.5, 0.1115], ["Ga", 0.6667, 0.8333, 0.1115], ["Ga", 0.5, 0.0, 0.1115], ["Ga", 0.6667, 0.3333, 0.1115], ["Ga", 0.8333, 0.6667, 0.1115], ["Ga", 0.8333, 0.1667, 0.1115], ["N", 0.1667, 0.6667, 0.1252], ["N", 0.3333, 1.0, 0.1252], ["N", 0.1667, 0.1667, 0.1252], ["N", 0.3333, 0.5, 0.1252], ["N", 0.5, 0.8333, 0.1252], ["N", 0.5, 0.3333, 0.1252], ["N", 0.6667, 0.6667, 0.1252], ["N", 0.8333, 1.0, 0.1252], ["N", 0.6667, 0.1667, 0.1252], ["N", 0.8333, 0.5, 0.1252], ["N", 0.0, 0.8333, 0.1252], ["N", 1.0, 0.3333, 0.1252], ["Ga", 0.1667, 0.6667, 0.1672], ["Ga", 0.3333, 1.0, 0.1672], ["Ga", 0.1667, 0.1667, 0.1672], ["Ga", 0.3333, 0.5, 0.1672], ["Ga", 0.5, 0.8333, 0.1672], ["Ga", 0.5, 0.3333, 0.1672], ["Ga", 0.6667, 0.6667, 0.1672], ["Ga", 0.8333, 1.0, 0.1672], ["Ga", 0.6667, 0.1667, 0.1672], ["Ga", 0.8333, 0.5, 0.1672], ["Ga", 0.0, 0.8333, 0.1672], ["Ga", 1.0, 0.3333, 0.1672], ["N", 0.0, 0.5, 0.181], ["N", 0.1667, 0.8333, 0.181], ["N", 0.0, 0.0, 0.181], ["N", 0.1667, 0.3333, 0.181], ["N", 0.3333, 0.6667, 0.181], ["N", 0.3333, 0.1667, 0.181], ["N", 0.5, 0.5, 0.181], ["N", 0.6667, 0.8333, 0.181], ["N", 0.5, 0.0, 0.181], ["N", 0.6667, 0.3333, 0.181], ["N", 0.8333, 0.6667, 0.181], ["N", 0.8333, 0.1667, 0.181], ["Ga", 0.0, 0.5, 0.223], ["Ga", 0.1667, 0.8333, 0.223], ["Ga", 0.0, 0.0, 0.223], ["Ga", 0.1667, 0.3333, 0.223], ["Ga", 0.3333, 0.6667, 0.223], ["Ga", 0.3333, 0.1667, 0.223], ["Ga", 0.5, 0.5, 0.223], ["Ga", 0.6667, 0.8333, 0.223], ["Ga", 0.5, 0.0, 0.223], ["Ga", 0.6667, 0.3333, 0.223], ["Ga", 0.8333, 0.6667, 0.223], ["Ga", 0.8333, 0.1667, 0.223], ["N", 0.1667, 0.6667, 0.2367], ["N", 0.3333, 1.0, 0.2367], ["N", 0.1667, 0.1667, 0.2367], ["N", 0.3333, 0.5, 0.2367], ["N", 0.5, 0.8333, 0.2367], ["N", 0.5, 0.3333, 0.2367], ["N", 0.6667, 0.6667, 0.2367], ["N", 0.8333, 1.0, 0.2367], ["N", 0.6667, 0.1667, 0.2367], ["N", 0.8333, 0.5, 0.2367], ["N", 0.0, 0.8333, 0.2367], ["N", 1.0, 0.3333, 0.2367], ["H", 0.3333, 1.0, 0.2586], ["H", 0.1667, 0.1667, 0.2586], ["H", 0.3333, 0.5, 0.2586], ["H", 0.5, 0.8333, 0.2586], ["H", 0.6667, 0.6667, 0.2586], ["H", 0.6667, 0.1667, 0.2586], ["H", 0.8333, 0.5, 0.2586], ["H", 0.0, 0.8333, 0.2586], ["H", 1.0, 0.3333, 0.2586], ["O", 0.9699, 0.8362, 0.69], ["O", 0.1094, 0.7861, 0.7985], ["O", 0.1516, 0.8463, 0.9613], ["O", 0.5835, 0.3058, 0.7436], ["O", 0.3575, 0.0372, 0.6936], ["O", 0.7094, 0.8795, 0.6411], ["O", 0.007, 0.96, 0.816], ["O", 0.6762, 0.9834, 0.9164], ["O", 0.706, 0.8366, 0.8084], ["Ta", 0.778, 0.5489, 0.8802], ["Sc", 0.3159, 0.9934, 0.8847], ["O", 0.0045, 0.9775, 0.6419], ["O", 0.5768, 0.8461, 0.8645], ["O", 0.1574, 0.0323, 0.8616], ["O", 0.3883, 0.8682, 0.9028], ["Sc", 0.4756, 0.3185, 0.9362], ["O", 0.9932, 0.4972, 0.6385], ["Sc", 0.8604, 0.0217, 0.9391], ["Ta", 0.014, 0.3376, 0.7117], ["O", 0.1878, 0.4826, 0.6897], ["O", 0.894, 0.3233, 0.7409], ["O", 0.6121, 0.1292, 0.7832], ["Sc", 0.3714, 0.7648, 0.8507], ["Ta", 0.1158, 0.6571, 0.7733], ["Sc", 0.7624, 0.3685, 0.7219], ["O", 0.1986, 0.3794, 0.963], ["O", 0.3872, 0.3837, 0.6916], ["O", 0.6289, 0.5398, 0.8528], ["O", 0.4812, 0.8861, 0.8147], ["Sc", 0.6695, 0.672, 0.9386], ["O", 0.7636, 0.1088, 0.8328], ["Sc", 0.9684, 0.1293, 0.8284], ["O", 0.7149, 0.5294, 0.7128], ["O", 0.07, 0.0227, 0.7584], ["Ta", 0.1729, 0.9483, 0.8233], ["O", 0.5126, 0.8848, 0.7075], ["O", 0.1318, 0.5239, 0.7928], ["O", 0.0547, 0.088, 0.9106], ["Sc", 0.8845, 0.6995, 0.7234], ["O", 0.5485, 0.3213, 0.805], ["O", 0.8945, 0.7374, 0.8651], ["O", 0.2682, 0.7445, 0.7486], ["Sc", 0.6945, 0.0296, 0.6694], ["O", 0.1592, 0.8003, 0.6416], ["O", 0.4957, 0.677, 0.9193], ["Ta", 0.5317, 0.3259, 0.8446], ["O", 0.0993, 0.8688, 0.9081], ["O", 0.2574, 0.8722, 0.848], ["O", 0.6373, 0.9121, 0.7598], ["Sc", 0.7311, 0.0503, 0.8751], ["O", 0.493, 0.968, 0.9607], ["Sc", 0.8307, 0.3246, 0.9374], ["O", 0.9773, 0.5033, 0.959], ["O", 0.357, 0.6809, 0.96], ["Ta", 0.8454, 0.8406, 0.6609], ["O", 0.6543, 0.3177, 0.9562], ["Ta", 0.1695, 0.21, 0.7659], ["Ta", 0.321, 0.4603, 0.663], ["Sc", 0.8784, 0.9122, 0.7809], ["O", 0.8166, 0.1732, 0.64], ["O", 0.3329, 0.1474, 0.9098], ["O", 0.4756, 0.1504, 0.8605], ["O", 0.4107, 0.6159, 0.8321], ["Ta", 0.3533, 0.8958, 0.719], ["O", 0.1765, 0.5003, 0.912], ["Sc", 0.2175, 0.4598, 0.8273], ["O", 0.5078, 0.6209, 0.7306], ["O", 0.6571, 0.5097, 0.9112], ["O", 0.0929, 0.2997, 0.858], ["O", 0.3764, 0.0185, 0.7495], ["Sc", 0.6091, 0.7124, 0.8418], ["O", 0.3331, 0.1807, 0.9635], ["Sc", 0.2264, 0.2383, 0.8839], ["O", 0.1913, 0.3199, 0.6405], ["Ta", 0.4989, 0.8528, 0.932], ["O", 0.9065, 0.1833, 0.6908], ["O", 0.172, 0.5757, 0.8533], ["O", 0.7409, 0.8768, 0.6932], ["O", 0.1884, 0.7798, 0.6971], ["O", 0.6801, 0.8444, 0.9606], ["Sc", 0.8275, 0.3425, 0.6585], ["O", 0.3176, 0.1174, 0.6426], ["Sc", 0.1374, 0.6216, 0.6668], ["O", 0.3505, 0.385, 0.9129], ["Sc", 0.0059, 0.6821, 0.9388], ["O", 0.3077, 0.085, 0.8009], ["O", 0.824, 0.8329, 0.9135], ["Sc", 0.5033, 0.4343, 0.7261], ["O", 0.6561, 0.3295, 0.6401], ["Ta", 0.3141, 0.5082, 0.9356], ["O", 0.8095, 0.6836, 0.641], ["O", 0.3643, 0.3231, 0.8517], ["Sc", 0.1764, 0.9429, 0.6684], ["Sc", 0.1703, 0.0276, 0.941], ["O", 0.9269, 0.543, 0.9019], ["O", 0.1323, 0.3014, 0.7369], ["Sc", 0.0361, 0.432, 0.8813], ["Ta", 0.9699, 0.913, 0.8863], ["O", 0.5282, 0.0175, 0.6447], ["O", 0.943, 0.4618, 0.6935], ["O", 0.8383, 0.6717, 0.9593], ["O", 0.9576, 0.6076, 0.7503], ["O", 0.858, 0.2543, 0.8988], ["O", 0.151, 0.269, 0.8027], ["O", 0.0036, 0.0107, 0.9636], ["O", 0.8838, 0.0035, 0.865], ["O", 0.7268, 0.3832, 0.8609], ["O", 0.8481, 0.1787, 0.9603], ["Ta", 0.6574, 0.9927, 0.8005], ["Ta", 0.6329, 0.8082, 0.7286], ["O", 0.5005, 0.5, 0.96], ["O", 0.6751, 0.2168, 0.6894], ["O", 0.3015, 0.6233, 0.644], ["O", 0.8794, 0.0842, 0.7879], ["Ta", 0.4812, 0.1814, 0.7738], ["Sc", 0.5004, 0.1677, 0.6634], ["O", 0.3602, 0.2824, 0.7581], ["O", 0.4833, 0.5266, 0.6405], ["O", 0.789, 0.7887, 0.7442]]}, "definitions": "The barrier for holes is the channel's valence edge less the insulator's, and that for electrons is the insulator's conduction edge less the channel's. By our own rule, the glass's valence edge passes over one filled level for every 20 anions, which in oxides usually puts it 0.2 to 0.7 eV under the highest, and with nitrogen can put it further. Its conduction edge passes over up to as many empty levels that are spread over fewer than ten atoms.", "run_times": ["r²SCAN and HSE06 on the channel's crystal (4 atoms): 11 s on 16 vCPUs (Intel Xeon).", "melt, quench and vibrations of the glass with PET-MAD, 6 runs (104 atoms): 848 to 2,731 s each on 4 vCPUs (AMD EPYC, Intel Xeon).", "r²SCAN relaxation of the glass in the DFT code, 6 runs (104 atoms): 116 to 658 s each on 16 vCPUs (AMD EPYC, Intel Xeon).", "levels of the glass in the DFT code, once with HSE06 and twice with dielectric-dependent PBE0, 6 runs (104 atoms): 251 to 586 s each on 16 vCPUs (AMD EPYC, Intel Xeon).", "melt and quench of the insulator on the channel with PET-MAD, 10 runs (287 atoms): 589 to 1,990 s each on 16 vCPUs (AMD EPYC, Intel Xeon).", "r²SCAN relaxation of the stack in the DFT code, 10 runs (377 atoms): 336 to 905 s each on 16 vCPUs (AMD EPYC, Intel Xeon)."]}